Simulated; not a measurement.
{"formula": "HfGa2Al6", "space_group": "C2/m", "property": "relaxed structure and formation energy", "method": {"name": "r²SCAN", "program": "dft", "known_error": "On alloys and other crystals with few anions or none in our tests, it missed measured formation enthalpies by 0.05 eV per atom and volumes by 1.5% on average. Its competing phases and elements may have used any of our builds. Put on one zero, their energies agreed within 0.13 meV per atom in nine of ten, but about one magnetic run in fifty ended in another state."}, "notes": ["A learned potential took the relaxation's first steps, and DFT finished it. No distortion of lower symmetry was looked for, except any that an order of spins or orbitals brings, so the crystal may be unstable against one.", "The values with spin–orbit coupling rest on a further run, with no atom moved. All the others leave it out.", "The hull is built from a list of measured and predicted phases of these elements, in the same method. Most of those were relaxed by a learned potential and then loosely by DFT, which in a few left the potential's cell as it was.", "In our tests the cohesive energies of 22 transition metals missed by 0.4 eV per atom on average, and a compound carries its elements' errors in proportion.", "The states at the Fermi level are averaged over about 0.1 eV.", "A label such as Al1 counts that element's sites, in the structure's order.", "The formation energy is relative to hcp Hf, α-Ga and fcc Al.", "Our list of phases has no other structure of this formula, so none was compared."], "structure": {"cell": {"a": 9.711, "b": 3.872, "c": 8.514, "beta": 110.05}, "sites": [["Hf", "2a", 0, 0, 0], ["Ga", "4i", 0.3429, 0, 0.7615], ["Al", "4i", 0.0165, 0, 0.6678], ["Al", "4i", 0.3232, 0, 0.1084], ["Al", "4i", 0.3335, 0, 0.4398]], "relaxed_in": "r²SCAN", "before_relaxation": {"source": "a calculated one from the Alexandria database", "space_group": "C2/m", "cell": {"a": 9.862, "b": 3.86, "c": 8.618, "beta": 109.19}, "sites": [["Hf", "2a", 0, 0, 0], ["Ga", "4i", 0.3433, 0, 0.7612], ["Al", "4i", 0.0174, 0, 0.6696], ["Al", "4i", 0.3211, 0, 0.1095], ["Al", "4i", 0.3377, 0, 0.4434]]}}, "values": {"formation_energy_eV_per_atom": -0.114, "energy_above_hull_meV_per_atom": 87, "cohesive_energy_eV_per_atom": 3.85, "band_gap_eV": 0.0, "states_at_fermi_level_per_eV_per_atom": 0.35, "unenhanced_sommerfeld_coefficient_mJ_per_K2_per_mol_of_atoms": 0.82, "density_g_per_cm3": 5.3, "volume_Å3_per_atom": 16.71, "magnetic_order": "none", "formation_energy_with_spin_orbit_eV_per_atom": -0.113, "band_gap_with_spin_orbit_eV": 0.0, "states_at_fermi_level_with_spin_orbit_per_eV_per_atom": 0.35, "dimensions_of_bonding": 3, "is_polar": false, "nearest_neighbours_Å": {"Ga–Al": 2.71, "Al–Al": 2.72, "Hf–Ga": 2.84}, "neighbours": {"Hf": "4 Ga at 2.84 Å and 8 Al (2 at 2.89, 4 at 2.94 and 2 at 2.95 Å) [cuboctahedron]", "Ga": "10 Al at 2.71 to 3.05 Å and 2 Hf at 2.84 Å [cuboctahedron]", "Al1": "8 Al at 2.76 to 3.20 Å, 3 Ga (2 at 2.85 and 1 at 2.99 Å) and 1 Hf at 2.89 Å [cuboctahedron]", "Al2": "5 Al (2 at 2.72 and 3 at 2.79 Å), 3 Hf (2 at 2.94 and 1 at 2.95 Å) and 4 Ga (2 at 2.97, 1 at 3.02 and 1 at 3.05 Å) [cuboctahedron]", "Al3": "3 Ga (1 at 2.71 and 2 at 2.76 Å) and 9 Al at 2.76 to 3.20 Å [cuboctahedron]"}, "shortest_distances_of_other_pairs_Å": {"Hf–Hf": 3.87, "Ga–Ga": 3.87}, "lowest_mixture_of_other_formulas": [{"formula": "HfGaAl2", "space_group": "I4/mmm", "share_of_atoms": 0.444, "formation_energy_eV_per_atom": -0.451, "structure_is_from": "Alexandria"}, {"formula": "Al", "share_of_atoms": 0.444}, {"formula": "Ga", "share_of_atoms": 0.111}], "energy_above_that_mixture_meV_per_atom": 87}, "notes_on_the_results": {"notes": ["No lower state came from starting with parallel or opposed spins."]}, "run_times": {"relaxation_and_ground_state": ["The learned potential PET-MAD, first guess at the structure, which DFT may not use (9 atoms): 15 s on 4 vCPUs (AMD EPYC).", "r²SCAN single point, 4 runs (9 atoms): from 9 s to 11 s (both of those: 240 k-points, light settings) on 4 vCPUs (AMD EPYC), summing to 42 s.", "r²SCAN single point, 7 runs: from 6 s (9 atoms, 240 k-points, spin-polarised, light settings) to 14 s (18 atoms, 120 k-points, spin-polarised, light settings) on 16 vCPUs (AMD EPYC), summing to 67 s.", "r²SCAN relaxation, 2 runs (9 atoms): 16 s (288 k-points, 8 steps) and 16 s (675 k-points, 6 steps) on 16 vCPUs (AMD EPYC).", "r²SCAN single point with band energies (9 atoms, 288 k-points, bands at 432 k-points): 9 s on 16 vCPUs (AMD EPYC).", "r²SCAN single point with density of states (9 atoms, 144 k-points, 1,152-point k-mesh for the density of states): 8 s on 16 vCPUs (AMD EPYC).", "r²SCAN+SOC single point with density of states (9 atoms, 144 k-points, 1,152-point k-mesh for the density of states): 27 s on 16 vCPUs (AMD EPYC).", "Together these used 42 vCPU-minutes."]}}